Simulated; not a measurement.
{"formula": "Ag2NiSnF8", "space_group": "P2/m", "property": "band gap and magnetic moments under pressure", "method": {"name": "r²SCAN+U (U = 2.4 eV on Ni), from cells of slightly less and more volume with the shape and atoms relaxed, at 0 K", "program": "dft", "known_error": "In our tests of r²SCAN on nine mostly stiff crystals without moments, the gap's dE/d ln V was on average 1.0 eV from the measured one and its dE/dP 7 meV per GPa, though a soft crystal's error per GPa can be many times that, and those tests say nothing of a magnet's slopes."}, "notes": ["The slopes leave out spin–orbit coupling, which can change them.", "The remaining notes are on the crystal's structure and ground state.", "In our tests on five chlorides and bromides, the gap in r²SCAN with a U was up to 1.5 eV too narrow. We have tested no fluoride, whose gap may be several eV too narrow.", "r²SCAN+U can choose the wrong magnetic order, or give one to a crystal that really has none."], "caution": "Some of these results are doubtful; see the notes after them.", "structure": {"cell": {"a": 5.054, "b": 6.361, "c": 5.578, "beta": 91.76}, "sites": [["Ag", "2i", 0, 0.23, 0], ["Ni", "1g", 0.5, 0, 0.5], ["Sn", "1h", 0.5, 0.5, 0.5], ["F", "2m", 0.2725, 0, 0.223], ["F", "2n", 0.264, 0.5, 0.2143], ["F", "4o", 0.2947, 0.263, 0.6372]], "relaxed_in": "r²SCAN+U (U = 2.4 eV on Ni)", "starting_structure": "a calculated one from the Alexandria database"}, "values": {"gap_slope_with_pressure_meV_per_GPa": -47.8, "gap_slope_with_log_volume_eV": 0.88, "least_direct_gap_slope_with_log_volume_eV": 0.5, "log_moment_slope_with_log_volume": -0.02, "hydrostatic_bulk_modulus_GPa": 18.4}, "ground_state": {"method": "r²SCAN+U", "program": "dft", "energy_above_hull_meV_per_atom": 80, "band_gap_eV": 1.74, "band_gap_with_spin_orbit_eV": 1.67, "magnetic_order": "antiferromagnetic"}, "notes_on_the_results": {"notes": ["With 2% less and more volume (steps of 0.02 in ln V), and the shape and atoms relaxed, in the same magnetic order, the pressure changes by +0.41 and −0.33 GPa, which is a bulk modulus of 18.4 GPa. Each 1% of volume changes a by 1.73%, b by 0.11% and c by −0.82%, and the angles too.", "The r²SCAN+U gap changes by −16 meV when squeezed and by +19 meV when stretched, so dE/d ln V is 0.88 eV and dE/dP is −47.8 meV per GPa.", "The least direct gap changes by −9 meV when squeezed and by +11 meV when stretched, so its dE/d ln V is 0.50 eV and its dE/dP is −27.2 meV per GPa.", "The integral of the spin density's size, which is 0.17 μB per atom, changes by +0.04% when squeezed and by −0.03% when stretched, so d ln m/d ln V is −0.02.", "Its elastic constants didn't settle whether the structure is mechanically stable, and these results are for it with its symmetry kept.", "A slope of under 1 eV in the volume is within the method's error, so even its sign is unsure."]}, "run_times": {"this_property": ["r²SCAN+U relaxation in a fixed cell, 9 runs (24 atoms, 135 k-points, spin-polarised): from 26 s (1 step) to 2.1 min (5 steps) on 16 vCPUs (AMD EPYC), summing to 15 min.", "r²SCAN+U single point with band energies, 3 runs (24 atoms, 135 k-points, bands at 49 k-points, spin-polarised): 35 to 48 s each on 16 vCPUs (AMD EPYC), summing to 2.0 min.", "Together these used 4.4 vCPU-hours."]}}